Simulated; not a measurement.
{"compound": "Ni(C6H9O2)2", "formula": "C12H18NiO4", "g_per_mol": 285.0, "ligands_with_charges_guessed_from_their_bond_lengths": {"C6H9O2": "CC(=O)C(C)=C(C)[O-], bound by 2 O"}, "crystal": "The start is a measured structure (at 293 K, A. Döhring et al., 1997, doi:10.1021/ic960441c; COD 4323279). As it's used here, it's in P-1 and is made of molecules, with 1 C12H18NiO4 in a primitive cell.", "method": "Plane-wave PAW DFT in VASP 6.6.1, at 520 eV, without spin–orbit coupling. rev-vdW-DF2 relaxed the crystal, with its cell and in its starting symmetry unless a mode at Γ proved clearly unstable, and the free molecule. r²SCAN-D4, r²SCAN+rVV10 and, in all but the dearest crystals, PBE0-D4 are single points on those structures. The compound is taken to stay this crystal and to evaporate whole: melting, other crystal forms, the loss of a ligand and decomposition weren't calculated, so a value doesn't show that it can be sublimed. Each molecule is in a cube that keeps it over 9 Å from its images, with a dipole correction. The crystal's k-mesh is 3×2×2 for its energies, in a primitive cell of 4.9×8.0×8.8 Å. PBE0's exact exchange is cut off at 7 Å in both phases. No larger or smaller molecule was tried in the vapour. Every method shares rev-vdW-DF2's harmonic vibrations. The crystal has no thermal expansion or disorder, which overstates the entropy of sublimation and the pressure. The gas is ideal, with one conformer and any mirror image. Above its melting point the real pressure is the liquid's, which is lower. The vibrations come from finite differences, of 0.007 Å in the gas and 0.015 Å in the crystal, in a cell of 140 atoms at one k-point, with Phonopy and no dipole–dipole correction. Imaginary modes count as real, and none as under 8 cm⁻¹. By our own approximation, each group that can turn has a weak further spring, so that its entropy tends to a free rotor's and doesn't grow without limit.", "known_errors": ["In a check against measurements, rev-vdW-DF2 met our marks for enthalpies and temperatures, but missed our mark for changes between like compounds. They're mostly halides, carbonyls, cyclopentadienyls and β-diketonates, with no amide or alkoxide. Some vibrations, single points and gases' shapes were redone after its first scores.", "On 69 measured crystals the enthalpy's mean error was 13% in rev-vdW-DF2, 13% in r²SCAN-D4, 19% in r²SCAN+rVV10 and 11% in PBE0-D4, with biases of +8%, +3%, +17% and +3%. Part of that is the measurements', as two of one compound differ by 13% on average, in the 39 that have several. In rev-vdW-DF2 the change between 92 like pairs was off by 14 kJ/mol (81% of its mean size), with the right sign in 40 of the 53 changes of 10 kJ/mol or more.", "On 29, the kelvins at which a measured pressure is reached were off by 8%, 12%, 8% and 12%, in that order of methods, and the pressures by a mean 1.0, 1.6, 1.0 and 1.7 powers of ten. For the 16 metal-organics, hypothetical packings included, log10 of the calculated pressure over the measured one averaged +1.2, +1.9, +0.1 and +2.4, and 9 M(acac)3's entropies of sublimation were 12 to 20% too high, which r²SCAN+rVV10's high enthalpies offset.", "Hypothetical packings were off by 24% in 25 enthalpies and 15% in 6 temperatures, in rev-vdW-DF2. The worst temperature, ZrBr4's, was off by -44%.", "A second DFT program, our DFT code, repeated 44 early crystals' static energies on the same structures. It differed by a mean 1.5% in r²SCAN+rVV10, but was always lower in rev-vdW-DF2: by 4 to 7% for compounds with carbon, and by up to 18% for halides.", "In small crystals, 680 eV (six tested) or finer grids (five) moved the static energies by 0.6% at most. Another 3 Å on the least vacuum and the mesh's least repeat (eleven) moved them by up to 0.3%, or 2% in SbI3. A larger cell for the vibrations moved six crystals' entropies by up to 1.6%, and their lowest optical modes by up to 7%, but in 39 whose first cell had forces of over 0.04 eV/Å it moved the entropy by up to 6%, and in 17 of those a low mode by 10 to 58%. ", "For a random 30 early molecules of over 35 atoms, a longer search of the gas's shapes, from another seed, gained at most 0.6 kJ/mol (0.3% of the static energy). "], "spin": {"net_unpaired_electrons": "0", "about": "The lowest that was found in r²SCAN, for the molecule in its starting shape. It's held in both phases, with the crystal's molecules parallel.", "others_in_kJ_per_mol_above_it": {"2": 88}}, "sublimation": [{"change": "Ni(C6H9O2)2, crystal → Ni(C6H9O2)2, gas", "static_energy_kJ_per_mol": {"rev-vdW-DF2": 135.9, "r²SCAN-D4": 133.5, "r²SCAN+rVV10": 148.5, "PBE0-D4": 128.9, "range": "19.6 kJ/mol, 14% of their mean size"}, "enthalpy_at_298_K_kJ_per_mol": {"rev-vdW-DF2": 130.4, "r²SCAN-D4": 128.0, "r²SCAN+rVV10": 143.0, "PBE0-D4": 123.4, "range": "19.6 kJ/mol, 15% of their mean size"}, "entropy_at_298_K_and_1_bar_J_per_mol_K": 238, "zero_point_change_kJ_per_mol": -5.4}], "vapour_pressure_over_the_crystal": {"°C": [25, 125, 175, 225], "log10_Pa": {"r²SCAN-D4": [-5.0, 0.6, 2.4, 3.9], "r²SCAN+rVV10": [-7.6, -1.4, 0.7, 2.3], "PBE0-D4": [-4.2, 1.2, 3.0, 4.4]}, "K_at_which_it_is_133_Pa_(1_Torr)": {"rev-vdW-DF2": 447, "r²SCAN-D4": 439, "r²SCAN+rVV10": 492, "PBE0-D4": 423, "range": "69 K, 15% of their mean size"}}, "parts_of_the_first_static_energy_kJ_per_mol": {"parting_the_rigid_molecules_in_rev-vdW-DF2": 139.0, "their_relaxing_in_the_gas_in_rev-vdW-DF2": -3.2, "the_D4_term_of_r²SCAN-D4": 74.2, "the_D4_term_of_PBE0-D4": 132.0}, "in_rev-vdW-DF2": {"mean_bonds_Å": {"measured": {"Ni–O": 1.832}, "relaxed_crystal": {"Ni–O": 1.837}, "gas": {"Ni–O": 1.83}}, "crystal": {"density_g_per_cm3": 1.548, "short_contacts_between_molecules_Å": {"C···H": 2.73, "H···H": 2.19, "O···H": 2.65, "Ni···C": 3.25}, "lowest_optical_modes_at_Γ_cm-1": "55 55 72 80 84 98 112 116 157 159 173 190", "space_group": "P-1", "hall_symbol": "-P 1", "cell_Å_and_degrees": [4.913, 7.957, 8.83, 110.789, 91.992, 106.619], "fractional_sites": "Ni 0.0000 0.0000 0.0000; O 0.7078 0.7949 0.8590; O 0.8889 0.1759 0.9457; C 0.5027 0.7985 0.7654; C 0.6675 0.1423 0.8426; C 0.4695 0.9620 0.7499; C 0.2862 0.6065 0.6707; C 0.6274 0.3169 0.8283; C 0.2195 0.9454 0.6342; H 0.3529 0.4969 0.6947; H 0.0746 0.6037 0.7101; H 0.2625 0.5753 0.5381; H 0.8102 0.4436 0.8978; H 0.6011 0.3013 0.6990; H 0.4298 0.3370 0.8769; H 0.2766 0.9392 0.5127; H 0.0364 0.8181 0.6141; H 0.1398 0.0669 0.6839"}, "gas": {"Ni(C6H9O2)2": {"search": "The learned potential OrbMol-v2 relaxed 16 shaken starts, with any groups turned, and no other isomer tried. DFT relaxed the shape that it has in the crystal's start, and the potential's lowest. They ended within 0.3 kJ/mol.", "ligand_atoms_at_bonding_distance": "Ni has 4 O", "dipole_D": 0.0, "symmetry_within_0.3_Å": {"symmetry_number": 2}, "lowest_modes_cm-1": "29i 29i 35 39 76 98 104 130 145 146 159 160", "structure_Å": "Ni 0.000 0.000 0.000; O -1.611 0.561 -0.662; O 0.968 1.306 -0.841; O 1.611 -0.561 0.662; O -0.968 -1.306 0.841; C -1.818 1.562 -1.447; C 0.520 2.240 -1.611; C 1.818 -1.562 1.447; C -0.520 -2.240 1.611; C -0.832 2.432 -1.956; C 0.832 -2.432 1.956; C -3.267 1.762 -1.814; C 1.608 3.149 -2.135; C 3.267 -1.762 1.814; C -1.608 -3.149 2.135; C -1.256 3.559 -2.869; C 1.256 -3.559 2.869; H -3.876 0.993 -1.325; H -3.617 2.759 -1.501; H -3.408 1.701 -2.905; H 2.572 2.812 -1.738; H 1.646 3.131 -3.235; H 1.436 4.193 -1.828; H 3.876 -0.993 1.325; H 3.617 -2.759 1.501; H 3.408 -1.701 2.905; H -2.572 -2.812 1.738; H -1.646 -3.131 3.235; H -1.436 -4.193 1.828; H -1.756 3.188 -3.780; H -1.965 4.246 -2.376; H -0.402 4.162 -3.197; H 1.756 -3.188 3.780; H 1.965 -4.246 2.376; H 0.402 -4.162 3.197"}}}, "run_times": ["r²SCAN single point on a molecule, to choose its spin, in VASP, 2 runs (35 atoms): 62 to 183 s each on 16 vCPUs (AMD EPYC).", "rev-vdW-DF2 relaxation of a crystal and its cell in VASP (35 atoms): 297 s on 16 vCPUs (AMD EPYC).", "rev-vdW-DF2 force constants of a crystal by finite differences in VASP (140 atoms): 5,161 s on 16 vCPUs (AMD EPYC).", "phonons and free energies from the force constants, in Phonopy (35 atoms): 3 s on 4 vCPUs (AMD EPYC).", "single points on a crystal, up to r²SCAN+rVV10, in VASP (35 atoms): 179 s on 16 vCPUs (AMD EPYC).", "single points on a crystal, up to PBE0, in VASP (35 atoms): 946 s on 16 vCPUs (AMD EPYC).", "rev-vdW-DF2 single point on a molecule in its crystal's shape, in VASP (35 atoms): 190 s on 16 vCPUs (AMD EPYC).", "a search of a molecule's shapes, with the learned potential OrbMol-v2 (35 atoms): 54 s on 8 vCPUs (AMD EPYC).", "rev-vdW-DF2 relaxation of a molecule in VASP, 2 runs (35 atoms): 733 to 877 s each on 16 vCPUs (AMD EPYC).", "rev-vdW-DF2 force constants of a molecule by finite differences in VASP, 2 runs (35 atoms): 1,690 to 1,733 s each on 16 vCPUs (AMD EPYC).", "single points on a molecule, up to r²SCAN+rVV10, in VASP (35 atoms): 355 s on 16 vCPUs (AMD EPYC).", "single points on a molecule, up to PBE0, in VASP (35 atoms): 330 s on 16 vCPUs (AMD EPYC)."]}